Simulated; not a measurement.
{"formula": "Ag2CdSiSe2S2", "space_group": "Fmm2", "property": "surface energy and band edges", "of": {"face": "(0 0 1)", "terminations": ["half a plane of Ag, with 2 S at 1.47 Å beneath it as cut", "half a plane of Ag, with 2 Se at 1.75 Å beneath it as cut"]}, "method": {"name": "r²SCAN on a slab", "program": "dft"}, "notes": ["The cut leaves half of one plane on each side, and a face that ends in a whole plane can have very different values.", "The cut breaks 6.2 Ag–S (2.53 Å) and 6.2 Ag–Se (2.66 Å) bonds per nm², for the two new faces together.", "The slab's two sides differ, so its energy and stress are their means, and any pair of numbers is in the order of the terminations.", "The slab is bare and stoichiometric. A learned potential (PET-OMat) chose its cut.", "The remaining notes are on the crystal's structure and ground state.", "r²SCAN puts Cu's and Ag's filled d levels too high, so such a compound's gap is typically 0.6 to 1.1 eV too narrow, and can close."], "caution": "Some of these results are doubtful; see the notes after them.", "structure": {"cell": {"a": 7.944, "b": 8.165, "c": 11.811}, "sites": [["Ag", "8b", 0.25, 0.25, 0], ["Cd", "4a", 0, 0, 0.2357], ["Si", "4a", 0, 0, 0.7329], ["Se", "8c", 0, 0.2212, 0.8516], ["S", "8d", 0.2168, 0, 0.6246]], "relaxed_in": "r²SCAN", "starting_structure": "a calculated one from the Open Quantum Materials Database", "slab": {"atoms": 32, "thickness_A": 23.6, "surface_cell": {"a": 5.7, "b": 5.7, "gamma": 91.6}}}, "values": {"mean_surface_energy_J_per_m2": null, "ionisation_energy_eV": null, "electron_affinity_eV": null}, "ground_state": {"method": "r²SCAN", "program": "dft", "energy_above_hull_meV_per_atom": 38, "magnetic_order": "none"}, "notes_on_the_results": {"notes": ["As cut, the slab has an electric field inside, from a polar cut or from charge that passes between its sides, and it wasn't relaxed. Another termination of this face needn't have one. Such a field tilts a slab's levels, and makes its energy depend on its thickness. So its figures are unreliable, and none is given as a value."], "on_the_method": {"known_error": "None applies, since it gives no value."}}, "run_times": {"this_property": ["The learned potential PET-OMat, first guess at the structure, which DFT may not use (8 atoms): 11 s on 4 vCPUs (AMD EPYC).", "The learned potential PET-OMat, screening and relaxations of candidate slabs, 4 runs (at most 128 atoms): from 49 s (1 face) to 5.0 min (13 faces) on 16 vCPUs (AMD EPYC), summing to 8.9 min.", "r²SCAN single point, 9 runs: from 19 s (24 atoms, 16 k-points, cell with vacuum) to 3.0 min (64 atoms, 40 k-points, cell with vacuum) on 16 vCPUs (AMD EPYC), summing to 8.7 min.", "r²SCAN single point, 4 runs: from 16 s (8 atoms, 144 k-points) to 46 s (24 atoms, 9 k-points, cell with vacuum) on 4 vCPUs (AMD EPYC), summing to 96 s.", "r²SCAN relaxation in a fixed cell, 4 runs (cell with vacuum): from 42 s (24 atoms, 16 k-points, 6 steps) to 1.7 min (48 atoms, 12 k-points, 6 steps) on 16 vCPUs (AMD EPYC), summing to 4.4 min.", "r²SCAN single point with band energies (40 atoms, 16 k-points, bands at 20 k-points, cell with vacuum): 64 s on 16 vCPUs (AMD EPYC).", "r²SCAN single point with band energies, 2 runs (8 atoms, bands at 1 k-point): 10 s (75 k-points) and 10 s (5×5×5 k-mesh) on 4 vCPUs (AMD EPYC).", "HSE06 single point with band energies (8 atoms, 75 k-points, bands at 1 k-point): 17 s on 16 vCPUs (AMD EPYC).", "HSE06 single point (24 atoms, 9 k-points, cell with vacuum): 69 s on 16 vCPUs (AMD EPYC).", "Together these used 6.7 vCPU-hours.", "These runs were for 4 cuts of its faces together."]}}